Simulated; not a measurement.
{"formula": "ScCrN2", "space_group": "R-3m", "property": "band gap and magnetic moments under pressure", "method": {"name": "r²SCAN, from cells of slightly less and more volume with the shape and atoms relaxed, at 0 K", "program": "dft", "known_error": "In our tests of r²SCAN on nine mostly stiff crystals without moments, the gap's dE/d ln V was on average 1.0 eV from the measured one and its dE/dP 7 meV per GPa, though a soft crystal's error per GPa can be many times that, and those tests say nothing of a magnet's slopes."}, "notes": ["The remaining notes are on the crystal's structure and ground state.", "r²SCAN can choose the wrong magnetic order, or give one to a crystal that really has none."], "caution": "The crystal's structure or ground state is in some doubt; see the notes after the results.", "values": {"gap_slope_with_pressure_meV_per_GPa": -6.4, "gap_slope_with_log_volume_eV": 1.53, "least_direct_gap_slope_with_log_volume_eV": 2.15, "log_moment_slope_with_log_volume": 0.55, "hydrostatic_bulk_modulus_GPa": 238}, "structure": {"cell": {"a": 3.064, "c": 14.709}, "sites": [["Sc", "3a", 0, 0, 0], ["Cr", "3b", 0, 0, 0.5], ["N", "6c", 0, 0, 0.2449]], "relaxed_in": "r²SCAN", "starting_structure": "a calculated one from the Alexandria database"}, "ground_state": {"method": "r²SCAN", "program": "dft", "energy_above_hull_meV_per_atom": 0, "band_gap_eV": 1.38, "magnetic_order": "antiferromagnetic"}, "notes_on_the_results": {"notes": ["With 2% less and more volume (steps of 0.02 in ln V), and the shape and atoms relaxed, in the same magnetic order, the pressure changes by +4.96 and −4.57 GPa, which is a bulk modulus of 238 GPa. Each 1% of volume changes a by 0.33% and c by 0.34%.", "The r²SCAN gap changes by −31 meV when squeezed and by +30 meV when stretched, so dE/d ln V is 1.53 eV and dE/dP is −6.4 meV per GPa.", "The least direct gap changes by −44 meV when squeezed and by +42 meV when stretched, so its dE/d ln V is 2.15 eV and its dE/dP is −9.0 meV per GPa.", "The integral of the spin density's size, which is 0.73 μB per atom, changes by −1.10% when squeezed and by +1.09% when stretched, so d ln m/d ln V is 0.55.", "The remaining notes are on the crystal's structure and ground state.", "A non-collinear magnetic order, of which none was calculated, is likely to be lower.", "In its magnetic order, a distortion shifts atoms by up to 0.04 Å, which is averaged out in the structure that is given.", "Without a U, the gap in r²SCAN of a compound with moments on an open d shell can be several times too narrow."]}, "run_times": {"this_property": ["r²SCAN relaxation in a fixed cell, 7 runs (16 atoms, 216 k-points, spin-polarised): from 11 s (1 step) to 23 s (4 steps) on 16 vCPUs (AMD EPYC), summing to 1.9 min.", "r²SCAN single point with band energies, 3 runs (16 atoms, 216 k-points, bands at 74 k-points, spin-polarised): 15 to 17 s each on 16 vCPUs (AMD EPYC), summing to 49 s.", "Together these used 44 vCPU-minutes."]}}